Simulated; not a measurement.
{"formula": "Y3AlN", "space_group": "Pm-3m", "property": "surface energy and work function", "of": {"face": "(1 0 0)", "terminations": ["YAl, with Y2N at 2.38 Å beneath it as cut", "Y2N, with YAl at 2.38 Å beneath it as cut"]}, "method": {"name": "r²SCAN on a slab", "program": "dft", "known_error": "In our r²SCAN tests, work functions were 0.2 eV too low on average and up to 0.7 (37 faces of 16 crystals), and five elements' mean surface energies within 21% of measurement; compounds' are untested."}, "notes": ["The surface stress is rough: in our test on one face of a metal, it went from 0.8 to 1.9 N/m with the mesh and the thickness.", "The cut breaks 17.6 Y–Al (3.37 Å), 17.6 Y–Y (3.37 Å) and 4.4 Y–N (2.38 Å) bonds per nm², for the two new faces together.", "The slab's two sides differ, so its energy and stress are their means, and any pair of numbers is in the order of the terminations.", "The slab is bare and stoichiometric. A learned potential (PET-OMat) chose its cut and starting positions, from which r²SCAN relaxed it, with its middle held. A reconstruction may have been missed, and no other thickness was tried."], "values": {"mean_surface_energy_J_per_m2": 1.2, "work_function_eV": [2.97, 3.17], "mean_tensile_surface_stress_averaged_over_directions_N_per_m": 1.6, "outer_atoms_move_out_from_slab_middle_A": [{"Y": -0.01, "Al": -0.31}, {"Y": 0.07, "N": -0.06}]}, "structure": {"cell": {"a": 4.769}, "sites": [["Y", "3c", 0, 0.5, 0.5], ["Al", "1a", 0, 0, 0], ["N", "1b", 0.5, 0.5, 0.5]], "relaxed_in": "r²SCAN", "starting_structure": "a calculated one, made by putting other elements into a structure from the Materials Project or the Crystallography Open Database and relaxing it with the learned potential PET-OMat", "slab": {"atoms": 15, "thickness_A": 14.3, "surface_cell": {"a": 4.77, "b": 4.77, "gamma": 90.0}}}, "ground_state": {"method": "r²SCAN", "program": "dft", "energy_above_hull_meV_per_atom": 0, "magnetic_order": "none"}, "run_times": {"this_property": ["The learned potential PET-OMat, first guess at the structure, which DFT may not use (5 atoms): 8 s on 4 vCPUs (Intel Xeon).", "The learned potential PET-OMat, screening and relaxations of candidate slabs, 3 runs (at most 112 atoms): from 33 s (1 face) to 1.9 min (7 faces) on 16 vCPUs (AMD EPYC), summing to 3.1 min.", "r²SCAN relaxation in a fixed cell, 2 runs (cell with vacuum): 1.7 min (25 atoms, 48 k-points, 5 steps) and 1.8 min (15 atoms, 64 k-points, 4 steps) on 4 vCPUs.", "r²SCAN relaxation in a fixed cell, 2 runs (cell with vacuum, 5 steps): 19 s (30 atoms, 36 k-points) and 2.3 min (60 atoms, 24 k-points) on 16 vCPUs.", "r²SCAN single point, 5 runs: from 9 s (5 atoms, 2,016 k-points) to 3.8 min (25 atoms, 108 k-points, cell with vacuum) on 4 vCPUs, summing to 6.5 min.", "r²SCAN single point, 3 runs: from 16 s (30 atoms, 81 k-points, cell with vacuum) to 50 s (10 atoms, 1,080 k-points) on 16 vCPUs, summing to 1.7 min.", "Together these used 2.7 vCPU-hours.", "These runs were for 4 cuts of its faces together."]}}